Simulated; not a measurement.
{"formula": "CsPbI3", "space_group": "Pnma", "property": "spin–orbit splittings at the band edges", "method": {"name": "r²SCAN with spin–orbit coupling", "program": "dft", "known_error": "In our tests on 11 semiconductors with no atom heavier than tellurium, r²SCAN's split-off energies were typically 5% under the measured ones (in Carrier and Wei, arXiv:cond-mat/0403409), while its gaps are usually too narrow, and its spin splittings have had only one test against measurement (Sakano et al., arXiv:1205.3005)."}, "notes": ["The bands, and so the gap, were made self-consistent with spin–orbit coupling, with no atom moved.", "The crystal has an inversion, which with time reversal keeps every level twofold, so no band's spins are split.", "Coordinates of k are in the reciprocal axes of the conventional cell.", "The remaining notes are on the crystal's structure and ground state.", "Without spin–orbit coupling, the gap in r²SCAN+rVV10 of a halide of Tl or Pb is typically about 10% too narrow.", "With spin–orbit coupling a gap in r²SCAN+rVV10 is usually too narrow, so it needn't be nearer the real one than the gap without."], "caution": "The crystal's structure or ground state is in some doubt; see the notes after the results.", "values": {"r²SCAN_gap_without_the_coupling_eV": 2.86, "r²SCAN_gap_with_the_coupling_eV": 2.16, "valence_top_at": "near k = (0, 0.15, 0)", "conduction_bottom_at": "near k = (0.38, 0, 0)", "valence_spin_splitting_meV": 0, "valence_spin_splitting_coefficient_α_eV_Å": 0, "conduction_spin_splitting_meV": 0, "conduction_spin_splitting_coefficient_α_eV_Å": 0}, "structure": {"cell": {"a": 10.448, "b": 4.789, "c": 17.746}, "sites": [["Cs", "4c", 0.0836, 0.25, 0.1715], ["Pb", "4c", 0.3396, 0.25, 0.9391], ["I", "4c", 0.1999, 0.25, 0.7862], ["I", "4c", 0.3385, 0.25, 0.5022], ["I", "4c", 0.4669, 0.25, 0.1142]], "relaxed_in": "r²SCAN+rVV10", "starting_structure": "a measured one from the Crystallography Open Database"}, "ground_state": {"method": "r²SCAN+rVV10", "program": "dft", "energy_above_hull_meV_per_atom": 0, "magnetic_order": "none"}, "notes_on_the_results": {"notes": ["Without the coupling, neither edge is a threefold level that lies clear of the other bands, so no split-off energy is given.", "The remaining notes are on the crystal's structure and ground state.", "Another structure of this formula, a measured one (COD 4127359) in space group Pnma too but with its atoms arranged differently, lies 26 meV per atom above the crystal.", "The ground state's band edges weren't searched for again with spin–orbit coupling, so its gap with that may be too wide."]}, "run_times": {"this_property": ["r²SCAN single point (20 atoms, 12 k-points): 16 s on 4 vCPUs (AMD EPYC).", "r²SCAN single point (20 atoms, 48 k-points): 11 s on 16 vCPUs (AMD EPYC).", "r²SCAN single point with band energies, 3 runs (20 atoms, 12 k-points): from 9 s (bands at 14 k-points) to 35 s (bands at 24 k-points) on 16 vCPUs, summing to 71 s.", "r²SCAN+SOC single point with band energies (20 atoms, 12 k-points, with a search for the band edges over many further k-points): 68 s on 16 vCPUs (Intel Xeon).", "Together these used 41 vCPU-minutes."]}}